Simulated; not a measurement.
{"formula": "EuCd2P2", "space_group": "P-3m1", "property": "relaxed structure and ground state", "method": {"name": "PBE", "program": "dft", "in_general": "The crystal is relaxed with density functional theory in a plane-wave PAW code, using PBE, a GGA functional, with spin. DFT starts from a learned potential's guess (PET-MAD or PET-OMat) where that lies near the starting structure, and from the starting structure too where the guess goes far. A few collinear magnetic orders are tried wherever a moment survives, and the relaxation keeps the starting symmetry unless such an order lowers it. All this is at 0 K, for perfectly ordered crystals, without zero-point energy, spin–orbit coupling, a Hubbard U or long-range dispersion forces."}, "caution": "Some of these results are doubtful; see the notes after them.", "values": {"volume_Å3_per_atom": 23.34, "density_g_per_cm3": 6.24, "formation_energy_eV_per_atom": -0.634, "band_gap_eV": 0.0, "magnetic_order": "ferromagnetic", "net_spin_moment_μB_per_formula_unit": 6.99, "largest_atomic_spin_moment_μB": 6.77}, "structure": {"cell": {"a": 4.359, "c": 7.091}, "sites": [["Eu", "1a", 0, 0, 0], ["Cd", "2d", "1/3", "2/3", 0.3607], ["P", "2d", "1/3", "2/3", 0.7565]], "relaxed_in": "PBE", "starting_structure": "a calculated one from the Materials Project", "before_relaxation": {"space_group": "P-3m1", "cell": {"a": 4.34, "c": 7.133}, "sites": [["Eu", "1a", 0, 0, 0], ["Cd", "2d", "1/3", "2/3", 0.3616], ["P", "2d", "1/3", "2/3", 0.753]]}}, "notes_on_the_results": {"notes": ["Relaxed EuCd₂P₂: space group P-3m1, 5 atoms in the primitive cell, 23.34 Å³ per atom, 6.24 g/cm³", "Neighbours: Eu has 6 P at 3.05 Å and 6 Cd at 3.59 Å [EuP₆ octahedron]. Cd has 4 P (3 at 2.65 and 1 at 2.81 Å), 3 Cd at 3.20 Å and 3 Eu at 3.59 Å [CdP₄ tetrahedron]. P has 4 Cd (3 at 2.65 and 1 at 2.81 Å) and 3 Eu at 3.05 Å.", "Formation energy: −0.634 eV per atom, from bcc Eu (space group Im-3m, antiferromagnetic in PBE), hcp Cd (space group P6_3/mmc) and black P (space group Cmce; measured enthalpies usually start from red P or else from white P, which lies higher).", "Magnetism: undecided, since the lowest states are too close to rank with confidence. One has opposed spins and no net moment, and the results here are for another, which is ferromagnetic, with a net moment of 6.99 μB per formula unit (μ₀M = 0.698 T). The moments within atomic spheres, whose radii are about 0.4 of each atom's shortest bond and so grow with it, are Eu 6.77 μB.", "This is the lowest state found from five collinear starts. On the structure relaxed from parallel spins, rougher runs with fewer k-points give the states these energies in meV per Eu, by the share of Eu–Eu pairs that are opposed: parallel, 0; none at 4.36 Å and all at 7.09 Å, +3.0; 1/3 at 4.36 Å and all at 7.09 Å, +9.9; 2/3 at 4.36 Å and all at 7.09 Å, +13.5. With the full k-points, and relaxed only where that promised a gain, the best other state lies 2.8 meV per Eu higher. The list leaves out further states, from +14.3 up.", "Band gap (PBE): none, as the valence and conduction bands overlap, by at least 0.19 eV. The density of states at the Fermi level, averaged over about 0.1 eV, is 0.09 per eV per atom. Its spin polarisation is 78%, in favour of the majority spin. It isn't a half-metal: the minority spin has a gap of 0.94 eV, but the Fermi level lies 0.15 eV above it. But PBE puts europium's filled 4f states too high, which often closes a gap, and makes what is said of the two spins unreliable. The electrons here nearly fill whole bands, so the real crystal may well be a semiconductor."], "on_the_method": {"caveats": ["The density of states at the Fermi level, averaged over about 0.1 eV, is 0.09 per eV per atom. Its spin polarisation is 78%, in favour of the majority spin. It isn't a half-metal: the minority spin has a gap of 0.94 eV, but the Fermi level lies 0.15 eV above it. But PBE puts europium's filled 4f states too high, which often closes a gap, and makes what is said of the two spins unreliable."]}}, "run_times": {"this_calculation": ["PBE single point, 8 runs (spin-polarised): from 4 s (5 atoms, 108 k-points) to 15 s (5 atoms, 1,176 k-points) on 4 vCPUs (AMD EPYC), summing to 64 s.", "PBE single point, 3 runs (spin-polarised): from 7 s (10 atoms, 588 k-points) to 12 s (10 atoms, 256 k-points, light settings) on 16 vCPUs (AMD EPYC), summing to 28 s.", "PBE relaxation (5 atoms, 450 k-points, spin-polarised, 4 steps): 14 s on 4 vCPUs (AMD EPYC).", "PBE single point with band energies, 2 runs (5 atoms, 1,176 k-points, spin-polarised): 10 s (bands at 724 k-points) and 14 s (bands at 254 k-points) on 16 vCPUs (AMD EPYC).", "PBE single point with band energies, 4 runs (5 atoms, 1,176 k-points, bands at 6 k-points, spin-polarised): 11 to 13 s each on 4 vCPUs (AMD EPYC), summing to 48 s.", "Together these used 22 vCPU-minutes."]}}